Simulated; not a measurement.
{"formula": "CaLa2Sc", "space_group": "R-3m", "property": "Bader charges", "method": {"name": "r²SCAN, with Bader's analysis of the density", "program": "our DFT code", "known_error": "In our tests on over 100 crystals, our DFT code's and VASP's mean charges of an element differed by 0.01 e in the median, and by about 0.3 e at most, in perchlorates, where our DFT code's match a calculation with all the electrons."}, "notes": ["A Bader charge is not an oxidation state: in a salt it's usually smaller, and in an alloy it also counts how the atoms share the space.", "Our own script averages the atoms' charges, and gives any maximum of the density on a bond between two like atoms of a non-metal or metalloid to those atoms.", "Electrons between the atoms, as in an electride, count as an atom's unless the density has a maximum there."], "structure": {"cell": {"a": 3.658, "c": 36.495}, "sites": [["Ca", "3a", 0, 0, 0], ["La", "6c", 0, 0, 0.2403], ["Sc", "3b", 0, 0, 0.5]], "relaxed_in": "r²SCAN", "starting_structure": "a calculated one from the Alexandria database"}, "values": {"mean_charges_e": {"Ca": 0.86, "La": -0.41, "Sc": -0.04}, "mean_basin_volumes_Å3": {"Ca": 23.6, "La": 44.6, "Sc": 28.1}}, "ground_state": {"method": "r²SCAN", "program": "our DFT code", "energy_above_hull_meV_per_atom": 87, "magnetic_order": "none"}, "run_times": {"this_property": ["Our DFT code, r²SCAN single point with Bader charges (4 atoms, 1,682 k-points): 21 s on 4 vCPUs (AMD EPYC)."]}}